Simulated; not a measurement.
{"formula": "Ag2Ga2TeSe3", "space_group": "C2", "property": "lattice thermal conductivity", "of": {"temperature_K": 300}, "method": {"name": "the phonons' Boltzmann equation with three-phonon, four-phonon and isotope scattering, and wave-like tunnelling between branches, on forces from r²SCAN+rVV10", "program": "The DFT code, phono3py 4.13 and FourPhonon 1.3, with our own scripts for the force constants", "known_error": "In our test of r²SCAN near 300 K on 7 crystals with such strongly damped phonons, it was typically a factor of 1.4 from the measured value, and mostly too low."}, "notes": ["Te and Se are ordered here on sites with like surroundings, over which a real sample may mix them at random. The conductivity is the ordered model's. Scattering by disorder is left out, so the disordered alloy's may be several times lower, above all where it mixes unlike masses.", "The conductivity is a mean over directions, for the perfect lattice as it is at 0 K, whether or not that survives to this temperature.", "The force constants were fitted to the forces in 178 randomly displaced supercells, with Born charges found by perturbation theory with r²SCAN.", "The strongest bonds set the cubic forces' share, which says little of a loosely held atom.", "The carriers' medians are weighted by the heat that each mode carries, and that of the free path needn't be the product of the other two. These medians follow whichever modes still carry the heat, so more scattering can raise them.", "Branches are counted from the lowest at each wavevector.", "The phonons' mesh has 1,430 wavevectors, and a listed mode's share of the heat is that of all its equivalent wavevectors together. The modes nearest Γ also stand for the longer waves that the mesh misses, so their shares, and those of the lowest frequencies, depend on the mesh. The four-phonon rates are sampled at random, so the lifetime and share of a mode that is scattered mostly that way can be far off.", "Tunnelling between branches is in the conductivity, and is left out of the shares of the heat and of the medians.", "The grains' walls are taken to scatter every phonon. The values by axis within one grain have the bulk crystal's tunnelling.", "An element's sites are numbered in the order in which the structure lists them.", "Wavevectors q are in the reciprocal axes of the conventional cell.", "The values leave out spin–orbit coupling.", "The remaining notes are on the crystal's structure and ground state.", "r²SCAN+rVV10 puts Cu's and Ag's filled d levels too high, so such a compound's gap is typically 0.6 to 1.1 eV too narrow, and can close."], "caution": "Some of these results are doubtful; see the notes after them.", "structure": {"cell": {"a": 12.629, "b": 6.01, "c": 6.144, "beta": 117.71}, "sites": [["Ag", "4c", 0.1343, 0, 0.8754], ["Ga", "4c", 0.1276, 0.4748, 0.3867], ["Te", "2a", 0, 0.7146, 0], ["Se", "2b", 0, 0.2561, 0.5], ["Se", "4c", 0.251, 0.2306, 0.286]], "relaxed_in": "r²SCAN+rVV10", "starting_structure": "a calculated one from the Materials Project"}, "values": {"conductivity_W_per_m_K": 0.65, "conductivity_by_axis_W_per_m_K": {"a": 0.63, "b": 0.63, "c": 0.7}, "isotopically_pure_conductivity_W_per_m_K": 0.66, "conductivity_in_100_nm_grains_W_per_m_K": 0.58, "conductivity_by_axis_within_one_100_nm_grain_W_per_m_K": {"a": 0.56, "b": 0.57, "c": 0.61}, "frequency_below_which_heat_is_carried_in_100_nm_grains_cm-1": {"50%": 39, "90%": 100}, "percent_of_heat_by_the_lowest_three_branches_in_100_nm_grains": 40, "lattice_thermal_diffusivity_mm2_per_s": 0.42, "isochoric_heat_capacity_MJ_per_m3_K": 1.54, "heat_carriers": {"median_free_path_nm": 4.4, "median_speed_km_per_s": 1.3, "median_lifetime_ps": 3.8, "percent_of_heat_capacity_that_carries_half_the_heat": 2.7}, "frequency_below_which_heat_is_carried_cm-1": {"50%": 37, "90%": 97}, "percent_of_heat_by_frequency_cm-1": {"0 to 20": 25, "20 to 40": 33, "40 to 60": 14, "60 to 80": 8, "80 to 100": 12, "100 to 120": 3, "120 to 140": 1, "over 140": 5}, "percent_of_heat_by_branch": {"1": 17, "2": 16, "3": 11, "4": 8, "5": 15, "6": 4, "7 to 24": 29}, "modes_that_carry_the_most_heat": [{"branch": 1, "at": "q = (0, 0, 1/11)", "equivalent_wavevectors": 2, "frequency_cm-1": 9, "speed_km_per_s": 1.8, "lifetime_ps": 80, "percent_of_heat": 2.8}, {"branch": 3, "at": "q = (0, 1/13, 0)", "equivalent_wavevectors": 2, "frequency_cm-1": 15, "speed_km_per_s": 3.5, "lifetime_ps": 19, "percent_of_heat": 1.8}, {"branch": 2, "at": "q = (0, 1/13, 0)", "equivalent_wavevectors": 2, "frequency_cm-1": 9, "speed_km_per_s": 2.0, "lifetime_ps": 58, "percent_of_heat": 1.8}, {"branch": 2, "at": "q = (1/5, 0, −1/11)", "equivalent_wavevectors": 2, "frequency_cm-1": 12, "speed_km_per_s": 1.9, "lifetime_ps": 35, "percent_of_heat": 1.4}, {"branch": 1, "at": "q = (1/5, 1/13, 0)", "equivalent_wavevectors": 4, "frequency_cm-1": 9, "speed_km_per_s": 1.4, "lifetime_ps": 41, "percent_of_heat": 1.4}, {"branch": 1, "at": "q = (0, 1/13, 1/11)", "equivalent_wavevectors": 4, "frequency_cm-1": 10, "speed_km_per_s": 1.5, "lifetime_ps": 35, "percent_of_heat": 1.3}, {"branch": 3, "at": "q = (1/5, 0, 0)", "equivalent_wavevectors": 2, "frequency_cm-1": 20, "speed_km_per_s": 3.1, "lifetime_ps": 12, "percent_of_heat": 1.3}, {"branch": 1, "at": "q = (1/5, 0, −1/11)", "equivalent_wavevectors": 2, "frequency_cm-1": 8, "speed_km_per_s": 1.4, "lifetime_ps": 53, "percent_of_heat": 1.1}], "heat_capacity_weighted_anharmonic_linewidth_percent_of_frequency": 5.3, "cubic_forces_at_classical_thermal_displacements_percent_of_harmonic": 23, "four_phonon_percent_of_heat_carrying_phonons_scattering": 28, "tunnelling_percent_of_conductivity": 19}, "ground_state": {"method": "r²SCAN+rVV10", "program": "dft", "energy_above_hull_meV_per_atom": 12, "magnetic_order": "none"}, "notes_on_the_results": {"notes": ["The conductivity would be 37% higher without four-phonon scattering, and 2% lower in the relaxation-time approximation.", "Our own correction for the longest sound waves, which phono3py's mesh samples poorly, gives 7% of the conductivity.", "Tunnelling isn't calculated again for the mean values without four-phonon scattering, with one isotope of each element and in grains, but is held at 0.12 W/(m K).", "By the fitted force constants, the lowest optical mode at Γ is 19 cm⁻¹, with 62% of its kinetic energy on Ag, 19% on Se (11% on Se2) and 14% on Te; and the lowest mode of the waves that double the cell, at the zone-boundary point q = (1, 0, 0), is 21 cm⁻¹, with 65% of its kinetic energy on Ag, 18% on Te and 17% on Se. Under 40 cm⁻¹ the fit can be off by tens of cm⁻¹, and can hide a weak instability.", "At 300 K its phonons are strongly damped. Heat then also shifts their frequencies, which is left out, and can change the value by a third or more.", "A separate calculation of its harmonic spectrum, by frozen waves, found no imaginary mode at its own wavevectors."]}, "run_times": {"this_property": ["Drawing of randomly displaced supercells: 2 s on 4 vCPUs (AMD EPYC).", "r²SCAN+rVV10 single point, 182 runs: from 12 s (24 atoms, 12 k-points) to 3.0 min (40 atoms, 6 k-points) on 4 vCPUs, summing to 1.9 h.", "r²SCAN DFPT permittivity and Born charges with their ground state (8 atoms, 120 k-points, 7×7×7 k-mesh for the density and further k-points of its own for the field's response): 8.1 min on 4 vCPUs (AMD EPYC).", "phono3py and FourPhonon, phonon Boltzmann transport with three-phonon scattering and randomly sampled four-phonon processes, after a fit of force constants to given forces (8 atoms, 1,430 three-phonon q-points): 4.6 min on 16 vCPUs (AMD EPYC).", "Together these used 9.4 vCPU-hours."]}}